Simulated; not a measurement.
{"step": "SiHCH3* → CH3* + SiH*", "face": "HfSi(210)", "about": "Part of a network of reactions for the thermal atomic layer deposition of HfSi on itself. The slab was cut from the crystal at rev-vdW-DF2's lattice (a = 6.878, b = 3.778, c = 5.234 Å), and is 6.0 Å thick, with its lowest 42% of atoms held and Si outermost. In rev-vdW-DF2 it had the lowest surface energy of 39 endings of 9 low-index faces that aren't polar, each in its smallest cell, at chemical potentials midway between those of the film's equilibria with its two neighbouring solids. In rev-vdW-DF2's tests of this slab with Cl, CO and an adatom, a finer k-mesh than the energies' moved an energy of adsorption by up to 0.004 eV (0.2%), a wider cell (where the site was the same) by 0.009 eV (0.5%), and more held layers by 0.07 eV (4.1%), where the percentages are of those energies' mean size.", "method": "Plane-wave PAW DFT in our DFT code. rev-vdW-DF2 made the structures and vibrations, from starts that learned potentials proposed, and r²SCAN+rVV10, optB88-vdW and RPBE are single points on those structures. optB88-vdW is close kin to rev-vdW-DF2, so their agreement shows little, and RPBE has no dispersion, so it binds large fragments too weakly. A star marks what is adsorbed. Each fragment is alone in its cell on a clean face, where a film that grows is crowded and rough. Energies are electronic, with no zero-point energy unless they say so. The slab is Hf24Si24, with its lowest 20 atoms held, in a cell of 1.07 nm² by 22.5 Å, with a dipole correction. Its k-mesh is 2×2 shifted for structures and 3×3 for energies, which are extrapolated from a Gaussian smearing of 0.2 eV. Each energy had a search for lower electronic states. rev-vdW-DF2's also tested for a magnet, and the other methods have spin only where it found one. Wavenumbers are with the slab held still, so by the reduced mass the stretch of a bond to one of its atoms is too low, by up to about half where that atom is much the lighter. Reactants and products are each at their lowest found, and apart, from runs that aren't among those timed here. Atoms count as bonded within 1.22 times the sum of their covalent radii plus 0.1 Å, and hollows of different stacking aren't told apart.", "search": "The learned potential PET-MAD began 18 scans and 40 guesses with the bonds half made, and refined the lowest, which it also tried at 24 other places. Another learned potential climbed from 32 copies of the lowest tops. DFT tried 4 of the lowest paths, and a lower one may exist. Moves between sites and conformers are taken to be faster than the step. One calculator jumped between all these structures, which is the likely cause of any warning on its trajectory's energy.", "known_errors": ["Against 15 barriers of small molecules on Ru, Rh, Ir and NiAl, derived from measurements (three are those of functionals that match molecular beams, one of them RPBE), the mean absolute error was 0.41 eV (46% of the mean size) in rev-vdW-DF2, 0.50 (55%) in r²SCAN+rVV10, 0.35 (39%) in optB88-vdW and 0.16 (18%) in RPBE. On average rev-vdW-DF2 put the 7 from the gas 0.56 eV (77%) too low, the 5 splittings on the surface 0.29 eV (31%) too low and the 3 recombinations 0.28 eV (22%) too high. In rev-vdW-DF2, 29 differences between them of over 0.2 eV (0.87 on average) were 58% off, and 86% had the right sign. So rev-vdW-DF2 missed our pass mark (0.2 eV and 25%, with differences under 50% off and 85% right in sign). RPBE met it. Trends between faces are barely tested. No measured case had a halogen, a precursor or a large ligand, or was on Mo or a silicide.", "A random 162 steps were searched again on PET-MAD alone, about three times as hard and from another seed. In rev-vdW-DF2 its top was over 0.1 eV lower (about 14% of a typical barrier) in 24, and that much higher in 11. Only 10 of the lower ones were converged saddles that lead to the products, and those were at most 0.5 eV lower.", "As a test of the program alone, VASP made r²SCAN+rVV10 single points on the same structures for 1099 steps of smaller fragments without spin. Its barriers differed from our DFT code's by a mean 0.004 eV (0.6% of their mean size), and by at most 0.03."], "outcome": "The top is a saddle that was converged on DFT's forces, with a negative curvature along its mode. DFT relaxations from its two sides gave the structures before and after it. Those could stop at 0.05 eV/Å, so either may be a shelf and no true minimum.", "top_above_the_reactants_eV": {"rev-vdW-DF2": 1.09, "r²SCAN+rVV10": 1.13, "optB88-vdW": 1.05, "RPBE": 1.19, "range": "0.14 eV, 13% of their mean size (0.08 eV without RPBE)"}, "reaction_energy_eV": {"rev-vdW-DF2": 0.81, "r²SCAN+rVV10": 0.9, "optB88-vdW": 0.85, "RPBE": 1.13, "range": "0.32 eV, 35% of their mean size (0.09 eV without RPBE)", "signs": "agree"}, "rates": {"about": "By transition-state theory, at kT/h over the highest in free energy of the top and the two sides, with no tunnelling, diffusion or count of equivalent paths. Where two fragments meet, a constant is per site, and is to be multiplied by both coverages. The adsorbate's atoms vibrate harmonically on a rigid slab, with imaginary modes and those under 50 cm⁻¹ raised to that, which understates the entropy of what is loosely bound.", "°C": [200, 300, 400], "forward": {"rev-vdW-DF2_zero_point_change_to_the_top_eV": -0.09, "rev-vdW-DF2_prefactor_over_the_top_at_300_°C_per_s": "4.7e+12", "log10_rate_constant_per_s": {"rev-vdW-DF2": [1.9, 3.9, 5.3], "r²SCAN+rVV10": [1.5, 3.5, 4.9], "optB88-vdW": [2.3, 4.2, 5.5], "RPBE": [0.8, 3.0, 4.5], "range": [1.5, 1.2, 1.0], "range_without_RPBE": [0.8, 0.7, 0.6]}}, "backward": {"rev-vdW-DF2_zero_point_change_to_the_top_eV": -0.04, "rev-vdW-DF2_prefactor_over_the_top_at_300_°C_per_s": "2.0e+13", "log10_rate_constant_per_s": {"rev-vdW-DF2": [10.7, 11.2, 11.6], "r²SCAN+rVV10": [11.2, 11.6, 12.0], "optB88-vdW": [11.4, 11.8, 12.1], "RPBE": [12.9, 13.1, 13.1], "range": [2.2, 1.9, 1.5], "range_without_RPBE": [0.7, 0.6, 0.5]}}}, "in_rev-vdW-DF2": {"apart": {"SiHCH3*": "Si to 2 Hf and 1 Si; H to 1 Hf", "CH3*": "C to 2 Hf and 1 Si; H to 1 Hf (×2)", "SiH*": "Si to 2 Hf and 1 Si; H to 1 Hf"}, "along_the_path": {"before": {"eV_against_the_top_on_the_structures_mesh": -0.48, "parting_C1–Si5_Å": 1.97, "bonded": "C to 1 Hf; H to 1 Hf; Si to 2 Hf and 1 Si"}, "top": {"eV_against_the_top_on_the_structures_mesh": 0.0, "parting_C1–Si5_Å": 2.94, "bonded": "C to 1 Hf; Si to 2 Hf and 1 Si"}, "after": {"eV_against_the_top_on_the_structures_mesh": -0.02, "parting_C1–Si5_Å": 3.41, "bonded": "C to 1 Hf; Si to 2 Hf and 1 Si"}}, "at_the_top": {"bonds_to_the_slab_Å": {"C1–Hf(s)": [2.27], "Si5–Si(s)": [2.31], "Si5–Hf(s)": [2.54, 3.11]}, "own_bonds_Å": {"C1–H2": 1.1, "C1–H3": 1.1, "C1–H4": 1.12, "Si5–H6": 1.5}, "bader_charge_e": -0.7, "bader_charges_e": {"C1": -0.5, "H2": 0.0, "H3": 0.01, "H4": -0.02, "Si5": 0.42, "H6": -0.61}, "work_function_eV": {"clean": 4.4, "with_it": 4.46}, "d_band_centre_of_the_bonded_atoms_when_clean_eV": 1.42, "largest_move_of_a_slab_atom_Å": 0.34, "wavenumbers_cm-1": "114i 111 137 164 228 315 332 443 457 530 568 1104 1346 1377 2090 2814 2976 3028", "structure_Å": "C1 0.00 0.00 2.16; H2 0.93 -0.05 2.75; H3 -0.76 0.55 2.73; H4 -0.38 -1.05 2.08; Si5 1.39 2.49 1.44; H6 1.82 2.17 2.84; Hf(s) 0.08 0.12 -0.10; Hf(s) 0.69 3.38 -0.83; Si(s) 2.53 1.21 -0.10"}}, "run_times": ["a search for a fragment's poses with the learned potential PET-MAD (54 atoms): 180 s on 16 vCPUs (Intel Xeon).", "a search for a step's saddles with the learned potential PET-MAD (54 atoms): 756 s on 16 vCPUs (Intel Xeon).", "rev-vdW-DF2 search for a saddle and its ends in our DFT code, with the learned potential PET-MAD choosing the steps, 2 runs (54 atoms): 468 to 961 s each on 16 vCPUs (Intel Xeon).", "rev-vdW-DF2 relaxation of a slab in our DFT code (48 atoms): 69 s on 16 vCPUs (Intel Xeon).", "rev-vdW-DF2 single point on a slab in our DFT code, with a search for lower electronic states, 3 runs (48 to 54 atoms): 25 to 392 s each on 16 vCPUs (Intel Xeon).", "r²SCAN+rVV10 single point on a slab in our DFT code, with a search for lower electronic states, 2 runs (48 to 54 atoms): 90 to 116 s each on 16 vCPUs (AMD EPYC).", "optB88-vdW single point on a slab in our DFT code, with a search for lower electronic states, 2 runs (48 to 54 atoms): 50 to 65 s each on 16 vCPUs (AMD EPYC).", "RPBE single point on a slab in our DFT code, with a search for lower electronic states, 2 runs (48 to 54 atoms): 24 to 98 s each on 16 vCPUs (AMD EPYC, Intel Xeon).", "searches for saddles and their ends with a learned potential, and not DFT (54 atoms): 16 s on one shared H100.", "rev-vdW-DF2 force constants of an adsorbate by finite differences in our DFT code (54 atoms): 596 s on 16 vCPUs (Intel Xeon)."]}